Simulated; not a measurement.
{"formula": "Cs2AlU3O12", "space_group": "R-3m", "property": "magnetic ground state among collinear orders", "method": {"name": "r²SCAN", "program": "dft", "known_error": "On compounds of Ce, Yb and the actinides in our tests, it told rightly whether a magnet has a net moment or is an antiferromagnet in 29 of 41, and gave moments to 30 of 43 that have no magnetic order. Its competing phases and elements may have used any of our builds. Put on one zero, their energies agreed within 0.13 meV per atom in nine of ten, but about one magnetic run in fifty ended in another state."}, "notes": ["The values leave out spin–orbit coupling."], "caution": "Some of these results are doubtful; see the notes after them.", "values": {"magnetic_order": "none", "kind_of_order_is_decided_in_this_method": true, "net_moment_μB_per_formula_unit": 0.0}, "structure": {"cell": {"a": 7.915, "c": 17.249}, "sites": [["Cs", "6c", 0, 0, 0.373], ["Al", "3a", 0, 0, 0], ["U", "9d", 0.5, 0, 0.5], ["O", "18h", 0.1148, 0.8852, 0.9384], ["O", "18h", 0.1268, 0.8732, 0.1967]], "relaxed_in": "r²SCAN", "starting_structure": "a calculated one from the Alexandria database"}, "ground_state": {"method": "r²SCAN", "program": "dft", "energy_above_hull_meV_per_atom": 55}, "notes_on_the_results": {"notes": ["No moments survive from a start with parallel spins.", "The ground state's Fermi level lies about 0.2 eV below a gap of about 2.0 eV, with 1 hole between them for every 18 atoms.", "By the formula's charges, its anions' p bands have holes, which r²SCAN tends to spread too far. A real crystal would probably trap those, on single anions or between two, and so have a gap."]}}